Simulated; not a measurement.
{"series": "recombinative desorption, as the face changes (reaction: C₂H₅* + H* → C₂H₆(g); crystal: InN; cover of the other sites: none; at two bonded surface atoms (In–C₂H₅ and N–H))", "what_changes": "the face", "about": "These values are gathered from the members' own records, and the series may have further members that aren't given here. A pair of members is compared in the methods that have both. The methods disagree on it if two put it in opposite orders, each by more than any stated margin, and it's otherwise too close to tell if one is within that margin. Signs are counted likewise. A percentage is null where the mean size is within the margin. Agreement between methods doesn't show that they're right.", "quantities": [{"quantity": "the barrier from the lowest earlier minimum on the surface to the saddle, in eV", "methods_and_checks": ["Plane-wave PAW DFT on slabs in the DFT code, with no zero-point terms. A learned potential proposed the structures, r²SCAN+rVV10 converged them, and any other method is a single point on those. This sort of step missed our check against measurements. Against 6 measured barriers to the desorption of H₂ from Si, Ge and diamond, and of HCl and HBr from Ge, with zero-point terms added and the lowest of our mechanisms for each, r²SCAN+rVV10 was off by 0.33 eV on average (15% of their mean size), and too high in 4. On the same structures the error was 0.34 eV (15%) in HSE06-D3(BJ), 0.43 eV (19%) in rev-vdW-DF2, 0.49 eV (21%) in RPBE. Of 8 differences over 0.3 eV between those cases, r²SCAN+rVV10 had the right sign in 8, and was off by 0.63 eV (39%) on average. Most of the references rest on desorption peaks with an assumed prefactor, and are uncertain by about 15%. The largest misses, on diamond, are each for one mechanism. RPBE has no dispersion term, so can put a state that dispersion binds, as it does a large adsorbed molecule, far too high. The methods' agreement is therefore also counted without it."], "members": [{"member": "(10-10)", "r²SCAN+rVV10": 2.38, "HSE06-D3(BJ)": 2.46, "rev-vdW-DF2": 2.31, "RPBE": 2.32}, {"member": "(11-20)", "r²SCAN+rVV10": 1.75, "HSE06-D3(BJ)": 1.89, "rev-vdW-DF2": 1.69, "RPBE": 1.7}], "agreement": {"margin": 0.03, "all methods but RPBE": {"on_each_member's_sign": {"agree": 2, "disagree": 0}, "on_each_pair's_order": {"agree": 1, "disagree": 0}}, "all methods": {"on_each_member's_sign": {"agree": 2, "disagree": 0}, "on_each_pair's_order": {"agree": 1, "disagree": 0}}, "HSE06-D3(BJ) against r²SCAN+rVV10": {"on_each_member's_sign": {"agree": 2, "disagree": 0}, "on_each_pair's_order": {"agree": 1, "disagree": 0}, "mean_difference": 0.11, "mean_absolute_difference_as_percent_of_the_mean_size": 5.3, "mean_absolute_difference_in_changes_between_members_as_percent_of_their_mean_size": 9.5}, "rev-vdW-DF2 against r²SCAN+rVV10": {"on_each_member's_sign": {"agree": 2, "disagree": 0}, "on_each_pair's_order": {"agree": 1, "disagree": 0}, "mean_difference": -0.065, "mean_absolute_difference_as_percent_of_the_mean_size": 3.1, "mean_absolute_difference_in_changes_between_members_as_percent_of_their_mean_size": 1.6}, "RPBE against r²SCAN+rVV10": {"on_each_member's_sign": {"agree": 2, "disagree": 0}, "on_each_pair's_order": {"agree": 1, "disagree": 0}, "mean_difference": -0.055, "mean_absolute_difference_as_percent_of_the_mean_size": 2.7, "mean_absolute_difference_in_changes_between_members_as_percent_of_their_mean_size": 1.6}}}, {"quantity": "the largest rise on the whole way from the reactants to the products, any desorption included, in eV", "methods_and_checks": ["Plane-wave PAW DFT on slabs in the DFT code, with no zero-point terms. A learned potential proposed the structures, r²SCAN+rVV10 converged them, and any other method is a single point on those. This sort of step missed our check against measurements. Against 6 measured barriers to the desorption of H₂ from Si, Ge and diamond, and of HCl and HBr from Ge, with zero-point terms added and the lowest of our mechanisms for each, r²SCAN+rVV10 was off by 0.33 eV on average (15% of their mean size), and too high in 4. On the same structures the error was 0.34 eV (15%) in HSE06-D3(BJ), 0.43 eV (19%) in rev-vdW-DF2, 0.49 eV (21%) in RPBE. Of 8 differences over 0.3 eV between those cases, r²SCAN+rVV10 had the right sign in 8, and was off by 0.63 eV (39%) on average. Most of the references rest on desorption peaks with an assumed prefactor, and are uncertain by about 15%. The largest misses, on diamond, are each for one mechanism. RPBE has no dispersion term, so can put a state that dispersion binds, as it does a large adsorbed molecule, far too high. The methods' agreement is therefore also counted without it."], "members": [{"member": "(10-10)", "r²SCAN+rVV10": 2.38, "HSE06-D3(BJ)": 2.46, "rev-vdW-DF2": 2.31, "RPBE": 2.32}, {"member": "(11-20)", "r²SCAN+rVV10": 1.75, "HSE06-D3(BJ)": 1.89, "rev-vdW-DF2": 1.69, "RPBE": 1.7}], "agreement": {"margin": 0.03, "all methods but RPBE": {"on_each_member's_sign": {"agree": 2, "disagree": 0}, "on_each_pair's_order": {"agree": 1, "disagree": 0}}, "all methods": {"on_each_member's_sign": {"agree": 2, "disagree": 0}, "on_each_pair's_order": {"agree": 1, "disagree": 0}}, "HSE06-D3(BJ) against r²SCAN+rVV10": {"on_each_member's_sign": {"agree": 2, "disagree": 0}, "on_each_pair's_order": {"agree": 1, "disagree": 0}, "mean_difference": 0.11, "mean_absolute_difference_as_percent_of_the_mean_size": 5.3, "mean_absolute_difference_in_changes_between_members_as_percent_of_their_mean_size": 9.5}, "rev-vdW-DF2 against r²SCAN+rVV10": {"on_each_member's_sign": {"agree": 2, "disagree": 0}, "on_each_pair's_order": {"agree": 1, "disagree": 0}, "mean_difference": -0.065, "mean_absolute_difference_as_percent_of_the_mean_size": 3.1, "mean_absolute_difference_in_changes_between_members_as_percent_of_their_mean_size": 1.6}, "RPBE against r²SCAN+rVV10": {"on_each_member's_sign": {"agree": 2, "disagree": 0}, "on_each_pair's_order": {"agree": 1, "disagree": 0}, "mean_difference": -0.055, "mean_absolute_difference_as_percent_of_the_mean_size": 2.7, "mean_absolute_difference_in_changes_between_members_as_percent_of_their_mean_size": 1.6}}}, {"quantity": "the reaction energy, in eV", "methods_and_checks": ["Plane-wave PAW DFT on slabs in the DFT code, with no zero-point terms. A learned potential proposed the structures, r²SCAN+rVV10 converged them, and any other method is a single point on those. This sort of step missed our check against measurements. Against 6 measured barriers to the desorption of H₂ from Si, Ge and diamond, and of HCl and HBr from Ge, with zero-point terms added and the lowest of our mechanisms for each, r²SCAN+rVV10 was off by 0.33 eV on average (15% of their mean size), and too high in 4. On the same structures the error was 0.34 eV (15%) in HSE06-D3(BJ), 0.43 eV (19%) in rev-vdW-DF2, 0.49 eV (21%) in RPBE. Of 8 differences over 0.3 eV between those cases, r²SCAN+rVV10 had the right sign in 8, and was off by 0.63 eV (39%) on average. Most of the references rest on desorption peaks with an assumed prefactor, and are uncertain by about 15%. The largest misses, on diamond, are each for one mechanism. RPBE has no dispersion term, so can put a state that dispersion binds, as it does a large adsorbed molecule, far too high. The methods' agreement is therefore also counted without it."], "members": [{"member": "(10-10)", "r²SCAN+rVV10": 1.69, "HSE06-D3(BJ)": 1.81, "rev-vdW-DF2": 1.48, "RPBE": 0.96}, {"member": "(11-20)", "r²SCAN+rVV10": 1.05, "HSE06-D3(BJ)": 1.17, "rev-vdW-DF2": 0.91, "RPBE": 0.4}], "agreement": {"margin": 0.03, "all methods but RPBE": {"on_each_member's_sign": {"agree": 2, "disagree": 0}, "on_each_pair's_order": {"agree": 1, "disagree": 0}}, "all methods": {"on_each_member's_sign": {"agree": 2, "disagree": 0}, "on_each_pair's_order": {"agree": 1, "disagree": 0}}, "HSE06-D3(BJ) against r²SCAN+rVV10": {"on_each_member's_sign": {"agree": 2, "disagree": 0}, "on_each_pair's_order": {"agree": 1, "disagree": 0}, "mean_difference": 0.12, "mean_absolute_difference_as_percent_of_the_mean_size": 8.8, "mean_absolute_difference_in_changes_between_members_as_percent_of_their_mean_size": 0.0}, "rev-vdW-DF2 against r²SCAN+rVV10": {"on_each_member's_sign": {"agree": 2, "disagree": 0}, "on_each_pair's_order": {"agree": 1, "disagree": 0}, "mean_difference": -0.175, "mean_absolute_difference_as_percent_of_the_mean_size": 12.8, "mean_absolute_difference_in_changes_between_members_as_percent_of_their_mean_size": 10.9}, "RPBE against r²SCAN+rVV10": {"on_each_member's_sign": {"agree": 2, "disagree": 0}, "on_each_pair's_order": {"agree": 1, "disagree": 0}, "mean_difference": -0.69, "mean_absolute_difference_as_percent_of_the_mean_size": 50.4, "mean_absolute_difference_in_changes_between_members_as_percent_of_their_mean_size": 12.5}}}]}